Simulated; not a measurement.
{"formula": "C5H9N2O8Tm", "space_group": "C222_1", "property": "orbital make-up of the electronic states", "method": {"name": "r²SCAN+rVV10, with Löwdin's projections of the states", "program": "our DFT code", "known_error": "In our tests on 61 crystals, our DFT code and VASP agreed within 0.05 eV on a centre and 1 point on a share nine times in ten, but another choice of orbitals often changes a share by 10 to 60% of itself, and typically moves a centre by 0.1 eV, or by 0.3 for an early metal's d and 0.7 for a metal's p."}, "notes": ["Our DFT code projects the states on free atoms' orbitals, made orthogonal by Löwdin's method, and our own script averages over energy, so counts and shares are approximate.", "A shell's centre is the mean energy of the middle 80% of its filled states, over all its element's atoms, and its marks are the means around their 10% and 90% points. Its count includes its share of the bonds, so a formally empty shell has one too.", "What a shell has below the lowest energy that is counted, as in the 2s bands of N, O and F, is left out, so its count can be short.", "Energies are from the valence-band top, and states are counted down to −12 eV. A shell may have gaps between its marks, so its centre is a mean and needn't be a level. Weight in a distant band can pull a mark far out, and the centre too.", "The shares of the highest filled and the lowest empty state are means over any states that are degenerate with them. Those within 0.3 eV can differ, since a flatter band nearby can outweigh that state.", "The rest of the states lies in shells that aren't named, such as most elements' outer s, or in no orbital, as between the atoms. Most metals' empty p shells aren't projected on, so their neighbours' counts and shares take in part of that weight.", "The d shell of Tm is wide enough to take in part of the neighbours' states, so its weight in the filled states can be too high.", "The remaining notes are on the crystal's structure and ground state.", "Tm is calculated as trivalent, with its 4f electrons held in the core, so their moment and levels are left out. Its PAW file is pslibrary's, regenerated with an added f projector that was set by agreement with VASP.", "Tm's empty 4f level may really lie below the conduction band, and narrow the gap.", "The gap in r²SCAN+rVV10 is usually too narrow, unless a real 4f level lies inside it."], "structure": {"cell": {"a": 6.564, "b": 18.171, "c": 8.292}, "sites": [["N", "8c", 0.1417, 0.0603, 0.3337], ["H", "4a", 0.2525, 0, 0], ["H", "4b", 0, 0.1536, 0.25], ["H", "4b", 0, 0.8111, 0.25], ["H", "8c", 0.1605, 0.0046, 0.3275], ["H", "8c", 0.207, 0.2088, 0.0573], ["H", "8c", 0.2395, 0.0915, 0.4005], ["Tm", "4b", 0, 0.3568, 0.25], ["C", "4a", 0.4206, 0, 0], ["C", "4b", 0, 0.0937, 0.25], ["C", "4b", 0, 0.8717, 0.25], ["C", "8c", 0.2335, 0.2555, 0.9746], ["O", "8c", 0.0121, 0.4491, 0.0715], ["O", "8c", 0.1669, 0.0961, 0.7725], ["O", "8c", 0.173, 0.3178, 0.0186], ["O", "8c", 0.1771, 0.257, 0.3436]], "relaxed_in": "r²SCAN+rVV10", "starting_structure": "a measured one from the Crystallography Open Database"}, "values": {"filled_shells": {"N 2p": {"electrons_per_atom": 4.1, "centre_eV": -5.19, "lower_mark_eV": -9.6, "upper_mark_eV": -0.6}, "H 1s": {"electrons_per_atom": 0.7, "centre_eV": -5.93, "lower_mark_eV": -9.5, "upper_mark_eV": -0.4}, "Tm 5d": {"electrons_per_atom": 1.2, "centre_eV": -4.03, "lower_mark_eV": -7.4, "upper_mark_eV": -0.7}, "C 2p": {"electrons_per_atom": 2.0, "centre_eV": -5.56, "lower_mark_eV": -8.5, "upper_mark_eV": -3.7}, "O 2p": {"electrons_per_atom": 4.7, "centre_eV": -2.65, "lower_mark_eV": -6.7, "upper_mark_eV": -0.3}}, "shares_within_0.3_eV_of_the_valence_band_top_percent": {"O 2p": 86, "H 1s": 8, "C 2p": 2, "N 2p": 1, "Tm 5d": 1, "the rest": 3}, "shares_within_0.3_eV_of_the_conduction_band_bottom_percent": {"C 2p": 52, "N 2p": 18, "O 2p": 16, "Tm 5d": 5, "H 1s": 1, "the rest": 8}, "shares_of_the_highest_filled_state_percent": {"O 2p": 83, "H 1s": 8, "N 2p": 5, "C 2p": 2, "the rest": 3}, "shares_of_the_lowest_empty_state_percent": {"C 2p": 51, "N 2p": 26, "O 2p": 10, "H 1s": 1, "Tm 5d": 1, "the rest": 11}}, "ground_state": {"method": "r²SCAN+rVV10", "program": "our DFT code", "energy_above_hull_meV_per_atom": 122, "magnetic_order_without_4f_moments": "none"}, "run_times": {"this_property": ["Our DFT code, r²SCAN+rVV10 single point with density of states (50 atoms, 48 k-points, 567-point k-mesh for the density of states): 2.2 min on 16 vCPUs (AMD EPYC)."]}}